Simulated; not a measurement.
{"formula": "NaAg2TcF8", "space_group": "P2/m", "property": "refractive index and optical absorption", "method": {"name": "r²SCAN+rVV10 by independent particles, moved to HSE06's gap, without excitons, local fields, phonons or spin–orbit coupling", "program": "dft", "known_error": "We have no test on magnets, and in our tests on 54 other crystals with direct gaps over 1.2 eV, it missed the refractive index measured below the gap by 3% on average."}, "notes": ["The onsets share the error of HSE06's gap. In our one test on a magnet of a 4d or 5d metal HSE06's gap was about 2 eV wider than the measured one, and in 44 magnetic insulators of 3d metals it missed by 0.7 eV on average.", "The remaining notes are on the crystal's structure and ground state.", "Without a U, the gap in r²SCAN+rVV10 of a compound with moments on an open d shell can be several times too narrow.", "r²SCAN+rVV10 can choose the wrong magnetic order, or give one to a crystal that really has none."], "caution": "Some of these results are doubtful; see the notes after them.", "values": {"refractive_index_at_long_wavelengths": 2.34, "electronic_permittivity": 6.04, "refractive_index_at_589_nm": 1.14, "refractive_index_at_589_nm_by_polarisation": {"along b": 0.66, "at 44° from c": 1.09, "at 37° from a": 1.67}, "birefringence_at_long_wavelengths": 1.752, "birefringence_at_589_nm": 1.007, "abbe_number": null, "onset_of_direct_absorption_at_1_per_μm_eV": 0.89, "onset_above_band_gap_eV": 0.09, "onset_of_direct_absorption_at_10_per_μm_eV": 0.9, "direct_absorption_at_589_nm_per_μm": 4.1, "efficiency_of_an_ideal_solar_cell_0.5_μm_thick_by_direct_absorption_percent": 22.5}, "structure": {"cell": {"a": 4.662, "b": 6.982, "c": 5.274, "beta": 96.67}, "sites": [["Na", "1a", 0, 0, 0], ["Ag", "2l", 0.5, 0.2476, 0.5], ["Tc", "1b", 0, 0.5, 0], ["F", "2m", 0.3968, 0, 0.2596], ["F", "2n", 0.3657, 0.5, 0.2233], ["F", "4o", 0.1129, 0.2951, 0.7856]], "relaxed_in": "r²SCAN+rVV10", "starting_structure": "a calculated one from the Alexandria database"}, "ground_state": {"method": "r²SCAN+rVV10", "program": "dft", "energy_above_hull_meV_per_atom": 46, "magnetic_order": "antiferromagnetic"}, "notes_on_the_results": {"notes": ["Every transition is moved up by 0.66 eV, which makes the least direct gap 0.89 eV, as in HSE06. The band gap in HSE06 is 0.80 eV, and without phonons nothing is absorbed between the two.", "The transition across r²SCAN+rVV10's least direct gap is weak: its Kane energy 2|p|²/m is 0.20 eV, as a mean over polarisations. No transition at that point up to 3.0 eV higher has a mean Kane energy of 1 eV. But absorption is strong just above that gap, so the transition across the least direct gap doesn't describe the edge.", "Some polarisation reaches 1 per μm at 0.89 eV, and at 1.53 eV all of them do, a spread of 0.64 eV. The first polarisation lies along b and the last at 40° from c, 90° apart.", "Up to 8 eV, the mean ε₂, smoothed by 0.1 eV, has 6 peaks, of which the lowest in energy and the most prominent are 13 at 1.0 eV, 1.6 at 3.9 eV, 1.3 at 4.9 eV and 1.7 at 6.6 eV.", "Light of 589 nm lies above the direct gap, so the index there is the real part of a complex one, which we haven't tested and which can change fast with the wavelength. The mean index rises by 0.4846 from 656 to 486 nm, for an Abbe number of 0.3, which doesn't count, since the crystal absorbs at or near those wavelengths.", "The mean indices, the absorption, its onsets and the efficiency are from n and k averaged over the three principal polarisations, whose permittivities are the eigenvalues of the complex tensor. The electronic permittivity is the mean of those eigenvalues in the static limit, and so needn't be the mean index squared. At 589 nm the three polarisations have indices of 0.66, 1.10 and 1.66, and coefficients 4πk/λ of 2.2, 9.9 and 0.29 per μm. The onsets that are given for single polarisations are for linear ones, which needn't be these. Where the polarisations differ much, a real film or powder can be far from their mean, depending on its grains' size and orientation.", "Sunlight (AM1.5G) offers 54.2 mA/cm² above the band gap of 0.80 eV, of which a film 500 nm thick on a mirror, with no reflection at its front, absorbs 47.2 by direct transitions. With only the radiative loss of a perfect absorber with that gap, a film's efficiency would be 22.5%. That is as uncertain as the absorption near the edge.", "The shift exceeds the gap that it corrects, so the strength of the absorption near the edge is uncertain. Where that absorption is strong, the index is uncertain too, even at long wavelengths. In a magnet one shift for all transitions is crude, and those within an ion's own shell, which colour many such crystals, are missing.", "The remaining notes are on the crystal's structure and ground state.", "The crystal's relaxation moved far from the starting structure."]}, "run_times": {"this_property": ["HSE06 single point with band energies, 3 runs (24 atoms, 24 k-points, spin-polarised): from 52 s to 94 s (both of those: bands at 6 k-points) on 16 vCPUs (Intel Xeon), summing to 4.0 min.", "PBEsol+U single point, 6 runs (24 atoms, 8 k-points, spin-polarised): 18 to 28 s each on 4 vCPUs (Intel Xeon), summing to 2.2 min.", "PBEsol+U search for the lowest filling of the orbitals (24 atoms, 8 k-points, spin-polarised, light settings): 25 s on 4 vCPUs (Intel Xeon).", "r²SCAN+rVV10 single point with independent-particle optics (24 atoms, 280 k-points, 140-point k-mesh for the optics, 201 bands, k·p interpolation between the k-points, spin-polarised): 3.1 min on 16 vCPUs (Intel Xeon).", "r²SCAN+rVV10 single point with independent-particle optics (24 atoms, 280 k-points, 1 k-point for the optics, 38 empty bands, spin-polarised): 93 s on 16 vCPUs (Intel Xeon).", "Together these used 2.5 vCPU-hours."]}}